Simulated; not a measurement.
{"formula": "LuGa3", "space_group": "Pm-3m", "property": "relaxed structure and formation energy", "method": {"name": "r²SCAN", "program": "dft", "known_error": "On alloys and other crystals with few anions or none in our tests, it missed measured formation enthalpies by 0.05 eV per atom and volumes by 1.5% on average. Its competing phases and elements may have used one too. Put on one zero, their energies agreed within 0.13 meV per atom in nine of ten, but about one magnetic run in fifty ended in another state."}, "notes": ["A learned potential took the relaxation's first steps, and DFT finished it. No distortion of lower symmetry was looked for, except any that an order of spins or orbitals brings, so the crystal may be unstable against one.", "The hull is built from a list of measured and predicted phases of these elements, in the same method. Most of those were relaxed by a learned potential and then loosely by DFT, which in a few left the potential's cell as it was.", "The states at the Fermi level are averaged over about 0.1 eV."], "structure": {"cell": {"a": 4.163}, "sites": [["Lu", "1a", 0, 0, 0], ["Ga", "3c", 0, 0.5, 0.5]], "relaxed_in": "r²SCAN", "before_relaxation": {"source": "a measured one from the Crystallography Open Database", "space_group": "Pm-3m", "cell": {"a": 4.169}, "sites": [["Lu", "1a", 0, 0, 0], ["Ga", "3c", 0, 0.5, 0.5]]}}, "values": {"formation_energy_eV_per_atom": -0.503, "energy_above_hull_meV_per_atom": 0, "cohesive_energy_eV_per_atom": 3.71, "band_gap_eV": 0.0, "states_at_fermi_level_per_eV_per_atom": 0.41, "unenhanced_sommerfeld_coefficient_mJ_per_K2_per_mol_of_atoms": 0.97, "density_g_per_cm3": 8.84, "volume_Å3_per_atom": 18.04, "magnetic_order": "none", "dimensions_of_bonding": 3, "is_polar": false, "nearest_neighbours_Å": {"Lu–Ga": 2.94}, "neighbours": {"Lu": "12 Ga at 2.94 Å [cuboctahedron]", "Ga": "4 Lu at 2.94 Å and 8 Ga at 2.94 Å [cuboctahedron]"}, "lowest_mixture_of_other_formulas": [{"formula": "LuGa2", "space_group": "P6/mmm", "share_of_atoms": 0.562, "formation_energy_eV_per_atom": -0.636, "structure_is_by_analogy": true}, {"formula": "LuGa6", "space_group": "P4/nbm", "share_of_atoms": 0.438, "formation_energy_eV_per_atom": -0.276, "structure_is_by_analogy": true}], "energy_above_that_mixture_meV_per_atom": -25}, "measured": ["Measured at an unlisted temperature: a = 4.169 Å (Ukrains'kii Fizichnii Zhurnal (Russian Edition) 9, 908, 1964; COD 1527691). The relaxed volume is 0.4% smaller.", "The measured Debye temperature is 232 K, from the heat capacity, on a single crystal (Svanidze and Morosan, arXiv:1205.6836, 2012).", "The measured electron–phonon coupling is 0.55, by McMillan's formula, from the critical and Debye temperatures, on a single crystal (Svanidze and Morosan, arXiv:1205.6836, 2012).", "The measured superconducting critical temperature is 2.2 ± 0.25 K, by magnetisation, heat capacity and resistivity, on a single crystal (Svanidze and Morosan, arXiv:1205.6836, 2012).", "The measured Sommerfeld coefficient is 8.52 mJ/K² per mole of formula units, below 8 K, from the heat capacity, on a single crystal (Svanidze and Morosan, arXiv:1205.6836, 2012).", "Measured: Sommerfeld coefficient 2.13 mJ/(K² mol of atoms) (below 8 K, from the heat capacity, on a single crystal).", "Measured: band gap 0 eV (a metal, no gap).", "Measured: formation enthalpy -209 kJ/mol (high-temperature direct synthesis calorimetry).", "Measured: volume 18.11 Å³/atom (diffraction)."], "notes_on_the_results": {"notes": ["The formation energy is relative to hcp Lu (ferromagnetic in r²SCAN, unlike the real metal; the moments lower it by about 25 meV per atom) and α-Ga.", "Another structure of this formula, one built by analogy in space group R-3m, lies 1 meV per atom above the crystal, which counts as a tie, and has nearly the same volume.", "The relaxed crystal is itself among the listed phases, one from the Materials Project, and the Materials Project or the COD lists a sample in its space group.", "No lower state came from starting with parallel or opposed spins."]}, "run_times": {"relaxation_and_ground_state": ["r²SCAN single point, 8 runs: from 5 s (4 atoms, 500 k-points, spin-polarised, light settings) to 12 s (8 atoms, 250 k-points, spin-polarised, light settings) on 4 vCPUs (AMD EPYC), summing to 63 s.", "r²SCAN relaxation, 2 runs (4 atoms, 5 steps): 8 s (9×9×9 k-mesh) and 15 s (2,916 k-points) on 4 vCPUs (AMD EPYC).", "r²SCAN single point with band energies (4 atoms, 686 k-points, bands at 118 k-points): 8 s on 4 vCPUs (AMD EPYC).", "Together these used 6.3 vCPU-minutes."]}}